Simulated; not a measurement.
{"formula": "AgCuPdF6", "space_group": "P4_2nm", "property": "relaxed structure and formation energy", "method": {"name": "r²SCAN+U (U = 3 eV on Cu)", "program": "dft", "known_error": "On oxides, oxysalts and halides of mono- and divalent Cu in our tests, each left out of the fit of its elements' energies, it missed measured formation enthalpies by 0.02 eV per atom on average. Its competing phases and elements may have used any of our builds. Put on one zero, their energies agreed within 0.13 meV per atom in nine of ten, but about one magnetic run in fifty ended in another state."}, "notes": ["A learned potential took the relaxation's first steps, and DFT finished it. No distortion of lower symmetry was looked for, except any that an order of spins or orbitals brings, so the crystal may be unstable against one.", "The hull is built from a list of measured and predicted phases of these elements, in the same method. Most of those were relaxed by a learned potential and then loosely by DFT, which in a few left the potential's cell as it was.", "The energies of the metals with a U, and of O₂, F₂ and Cl₂, each have a shift that is fitted to measured formation enthalpies.", "The states at the Fermi level are averaged over about 0.1 eV.", "A label such as F1 counts that element's sites, in the structure's order.", "The formation energy is relative to fcc Ag, Cu's fitted energy, fcc Pd (ferromagnetic in r²SCAN, unlike the real metal; the moments lower that metal by about 10 meV per Pd atom) and F₂'s fitted energy.", "Our list of phases has no other structure of this formula, so none was compared.", "r²SCAN+U can choose the wrong magnetic order, or give one to a crystal that really has none."], "caution": "Some of these results are doubtful; see the notes after them.", "values": {"formation_energy_eV_per_atom": -1.523, "energy_above_hull_meV_per_atom": 65, "band_gap_eV": 0.0, "states_at_fermi_level_per_eV_per_atom": 0.21, "unenhanced_sommerfeld_coefficient_mJ_per_K2_per_mol_of_atoms": 0.49, "density_g_per_cm3": 5.48, "volume_Å3_per_atom": 13.2, "magnetic_order": "ferrimagnetic", "kind_of_order_is_decided_in_this_method": true, "net_moment_μB_per_formula_unit": 0.0, "dimensions_of_bonding": 3, "is_polar": true, "nearest_neighbours_Å": {"Cu–F": 1.9, "Pd–F": 2.02, "Ag–F": 2.15}, "neighbours": {"Ag": "6 F (2 at 2.15, 2 at 2.32 and 2 at 2.34 Å) [AgF₆ octahedron, angles 74 to 102°]", "Cu": "6 F (2 at 1.90, 2 at 2.08 and 2 at 2.15 Å) [CuF₆ octahedron, uneven bonds, angles 73 to 101°]", "Pd": "6 F (2 at 2.02, 2 at 2.13 and 2 at 2.17 Å) [PdF₆ octahedron, angles 73 to 99°]", "F1": "1 Pd at 2.13 Å, 1 Ag at 2.15 Å and 1 Cu at 2.15 Å", "F2": "1 Pd at 2.02 Å, 1 Cu at 2.08 Å and 1 Ag at 2.32 Å", "F3": "1 Cu at 1.90 Å, 1 Pd at 2.17 Å and 1 Ag at 2.34 Å"}, "shortest_distances_of_other_pairs_Å": {"Ag–Pd": 3.32, "Ag–Cu": 3.39, "Cu–Pd": 3.44}, "lowest_mixture_of_other_formulas": [{"formula": "Ag2PdF6", "space_group": "P4_2/mnm", "share_of_atoms": 0.5, "formation_energy_eV_per_atom": -1.449, "structure_is_from": "OQMD"}, {"formula": "CuF2", "space_group": "P2_1/c", "share_of_atoms": 0.333, "formation_energy_eV_per_atom": -1.878, "structure_is_from": "the Materials Project"}, {"formula": "PdF2", "space_group": "Pa-3", "share_of_atoms": 0.167, "formation_energy_eV_per_atom": -1.426, "structure_is_from": "the Materials Project"}], "energy_above_that_mixture_meV_per_atom": 65}, "structure": {"cell": {"a": 4.838, "c": 10.147}, "sites": [["Ag", "2a", 0, 0, 0], ["Cu", "2a", 0, 0, 0.3339], ["Pd", "2a", 0, 0, 0.6729], ["F", "4c", 0.1864, 0.1864, 0.5043], ["F", "4c", 0.2047, 0.2047, 0.1821], ["F", "4c", 0.223, 0.223, 0.8247]], "relaxed_in": "r²SCAN+U (U = 3 eV on Cu)", "before_relaxation": {"source": "a calculated one from the Alexandria database", "space_group": "P4_2nm", "cell": {"a": 4.998, "c": 9.993}, "sites": [["Ag", "2a", 0, 0, 0], ["Cu", "2a", 0, 0, 0.3288], ["Pd", "2a", 0, 0, 0.6692], ["F", "4c", 0.1778, 0.1778, 0.5049], ["F", "4c", 0.2093, 0.2093, 0.187], ["F", "4c", 0.2128, 0.2128, 0.8122]]}}, "notes_on_the_results": {"notes": ["Through its 6 F, Ag shares edges with 1 Cu and 1 Pd, and corners with 4 Cu and 4 Pd. Through its 6 F, Cu shares edges with 1 Ag and 1 Pd, and corners with 4 Ag and 4 Pd. Through its 6 F, Pd shares edges with 1 Ag and 1 Cu, and corners with 4 Ag and 4 Cu.", "The PdF₂ in the mixture lies 2 meV per atom below its usual form, which is in space group P4_2/mnm (COD 2310524).", "Occupations of the d shells' natural orbitals, out of 1 for each spin, with U = 3 eV on Cu: Cu, majority 1.00, 0.99 × 4 and minority 1.00, 0.99 × 2, 0.98, 0.23.", "The electrons with a U may settle in several states, and this is the lowest that a search found in this cell.", "It has no gap, as the valence and conduction bands overlap, by at least 0.30 eV.", "The crystal comes out as a metal with its U, which suits insulators: a U favours moments, and an order of charges or orbitals that would open a gap can be missed."]}, "run_times": {"relaxation_and_ground_state": ["The learned potential PET-MAD, first guess at the structure, which DFT may not use (18 atoms): 12 s on 4 vCPUs (AMD EPYC).", "r²SCAN+U single point, 2 runs (18 atoms, spin-polarised): 1.7 min (128 k-points, light settings) and 4.9 min (75 k-points) on 4 vCPUs (AMD EPYC).", "r²SCAN+U single point, 15 runs (spin-polarised, light settings): from 27 s (18 atoms, 128 k-points) to 79 s (36 atoms, 64 k-points) on 16 vCPUs (AMD EPYC), summing to 9.8 min.", "r²SCAN+U search for the lowest filling of the orbitals, 2 runs (18 atoms, 18 k-points, spin-polarised, light settings): 24 to 34 s each on 4 vCPUs (AMD EPYC).", "r²SCAN+U single point, 8 runs (18 atoms): from 16 s (32 k-points, spin-polarised, light settings) to 83 s (150 k-points, spin-polarised, light settings) on 4 vCPUs (AMD EPYC), summing to 5.7 min.", "r²SCAN+U single point, 21 runs (spin-polarised): from 18 s (18 atoms, 128 k-points, light settings) to 58 s (36 atoms, 200 k-points) on 16 vCPUs (AMD EPYC), summing to 12 min.", "r²SCAN+U relaxation, 2 runs (spin-polarised): 47 s (18 atoms, 192 k-points, 9 steps) and 81 s (36 atoms, 100 k-points, 7 steps) on 16 vCPUs (AMD EPYC).", "r²SCAN+U single point with band energies, 4 runs (18 atoms, 400 k-points, spin-polarised): from 31 s (bands at 24 k-points) to 93 s (bands at 308 k-points) on 16 vCPUs (AMD EPYC), summing to 3.7 min.", "Together these used 8.1 vCPU-hours."]}}